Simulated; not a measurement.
{"formula": "Sb4(P2Se6)3", "space_group": "P2_1/c", "property": "point defect", "of": {"defect": "Cl on Se's site", "site": ["Se", "4e", 0.1578, 0.6498, 0.1077]}, "method": {"name": "DD-RSH-CAM supercell at one k-point, with the atoms held where r²SCAN+rVV10 left them after a search in PBEsol, and corrected for its size", "program": "VASP 6.6.1, with our DFT code for the band gap and the permittivities, and pydefect 0.10.1 for the correction", "known_error": "Seventeen donors' levels were 0.19 eV from measured ones on average, but the six deeper than 0.1 eV were 0.4 off and the worst 1.7."}, "notes": ["Only the nearest neighbours are listed, so longer bonds may be left out.", "The remaining notes are on the crystal's structure and ground state.", "The gap in r²SCAN+rVV10 is typically 20 to 30% too narrow, by our tests."], "caution": "Some of these results are doubtful; see the notes after them.", "values": {"host_band_gap_eV": 2.22, "stable_charges": null, "transition_levels": [{"charges": "+1/-1", "above_valence_band_eV": null, "below_conduction_band_eV": null}]}, "structure": {"cell": {"a": 9.553, "b": 7.49, "c": 22.884, "beta": 113.64}, "sites": [["Sb", "4e", 0.0531, 0.0906, 0.343], ["Sb", "4e", 0.3896, 0.2129, 0.6422], ["P", "4e", 0.0752, 0.0704, 0.1439], ["P", "4e", 0.2472, 0.6491, 0.6856], ["P", "4e", 0.4229, 0.5477, 0.9513], ["Se", "4e", 0.1255, 0.1526, 0.0608], ["Se", "4e", 0.1483, 0.0537, 0.8811], ["Se", "4e", 0.1491, 0.2258, 0.7176], ["Se", "4e", 0.1578, 0.6498, 0.1077], ["Se", "4e", 0.1985, 0.5766, 0.9575], ["Se", "4e", 0.2242, 0.7487, 0.2698], ["Se", "4e", 0.4327, 0.1423, 0.3829], ["Se", "4e", 0.4739, 0.5356, 0.7025], ["Se", "4e", 0.4823, 0.1834, 0.053]], "relaxed_in": "r²SCAN+rVV10", "starting_structure": "a calculated one from the Materials Project"}, "ground_state": {"method": "r²SCAN+rVV10", "program": "our DFT code", "energy_above_hull_meV_per_atom": 0, "magnetic_order": "none"}, "notes_on_the_results": {"notes": ["Charges from +1 to −1 were calculated, in a supercell of 112 atoms whose images lie 12.1 Å apart. There, at one mean-value k-point, away from Γ, VASP relaxed twelve defect structures with PBEsol, and then, with r²SCAN+rVV10, the best at each charge that the defect held. A relaxation stops, often at its first step in the second functional, once it is predicted to gain under 4 meV more in the first or 8 meV in the second, and that gain is counted. One that runs out of steps may have up to 50 meV left. The size correction (after Kumagai and Oba) uses a static permittivity of 13 to 50 by axis. Of three sites it is on the one that is lowest at a charge of +1, by 0.00 and 0.02 eV in PBEsol. Its other charges were started only there, and on another site its levels may differ. Of the nine sites that Se has, only three were calculated.", "VASP then ran DD-RSH-CAM on two of the defect's structures and on the perfect cell, with the atoms held. Those are the states that were stable in r²SCAN or might become so, and the hybrid hasn't tested any other charge. The valence-band top is the perfect cell's highest level, moved by r²SCAN's step from its k-point to the true top, and the gap of 2.2 eV is DD-RSH-CAM's by our DFT code. These values leave out spin–orbit coupling, which narrows the ground state's gap by 0.04 eV. DD-RSH-CAM's share of exact exchange falls from 100% at short range to 11% at long range, which is the inverse of the crystal's electronic permittivity, and is half way between at 0.4 Å.", "As the Fermi level rises through the gap, the defect's charge seems to go from +1 to −1. (+1/−1) isn't settled: at a charge of 0, the search for a trapped electron found only one that has at most a quarter of its orbital on any one atom, and whose depth this method can't give. Such a carrier can still be a small polaron that one atom shares with its neighbours. By r²SCAN or r²SCAN+rVV10, with the self-interaction taken out, most that we examined had over two thirds of their orbital on seven atoms. Whatever that state's energy, the charges +1 and −1 cross 1.48 eV above the valence-band top and 0.74 eV below the conduction-band bottom, so the donor level is at least that deep. The charge of −1 may not be stable at all, since the state at a charge of 0 may lie lower.", "Counting from the valence-band top, the study from r²SCAN+rVV10's energies, in HSE06's gap of 2.1 eV, has (+1/−1) unsettled at 1.28 eV.", "At a charge of +1, it has 1 P at 2.06 Å, where Se had 1 P at 2.23 Å and 1 Sb at 2.71 Å (of which 1 Sb is now 3.81 Å away), and lies 0.3 Å off the site, and one Sb atom has moved 0.9 Å away from the defect's site. At a charge of −1, it has 1 Sb at 2.57 Å, 1 P at 2.97 Å and 1 Se at 3.01 Å, where Se had 1 P at 2.23 Å and 1 Sb at 2.71 Å, and lies 0.8 Å off the site."]}, "run_times": {"this_property": ["Our DFT code, r²SCAN DFPT permittivity and Born charges with their ground state (56 atoms, 12 k-points, 24-point k-mesh for the density and further k-points of its own for the field's response): 11 min on 16 vCPUs (AMD EPYC).", "Our DFT code, RPA@r²SCAN dielectric matrix at one q-point with its ground state (56 atoms, 2 k-points, 6,258 empty bands, 100 eV screening cutoff): 64 min on 16 vCPUs (AMD EPYC).", "Our DFT code, DD-RSH-CAM single point (56 atoms, 4 k-points): 10 min on 32 vCPUs (AMD EPYC).", "Our DFT code, DD-RSH-CAM's screened stand-in single point with band energies (56 atoms, 4 k-points, bands at 3 k-points): 2.7 h on 32 vCPUs (AMD EPYC).", "Our DFT code, r²SCAN single point, 2 runs (56 atoms): 18 s (9 k-points) and 47 s (32 k-points) on 16 vCPUs (AMD EPYC).", "Our DFT code, r²SCAN single point with band energies, 4 runs (56 atoms): from 33 s (18 k-points, bands at 4 k-points) to 1.9 min (9 k-points, bands at 32 k-points) on 16 vCPUs, summing to 4.7 min.", "Our DFT code, HSE06 single point with band energies (56 atoms, 4 k-points, bands at 3 k-points): 2.7 h on 32 vCPUs (AMD EPYC).", "Our DFT code, r²SCAN DFPT Γ-point phonons, permittivity and Born charges with their ground state (56 atoms, 12 k-points, 24-point k-mesh for the density and further k-points of its own for the field's response): 22 min on 16 vCPUs (AMD EPYC).", "Our DFT code, r²SCAN DFPT Γ-point phonons with their ground state (56 atoms, 40 k-points): 34 min on 16 vCPUs (AMD EPYC).", "pydefect, finite-size charge corrections, 30 runs: 2 to 11 s each on 4 vCPUs, summing to 2.0 min.", "Its runs, timed or not, include those on the perfect crystal, and the semilocal search for the defect's structures."]}}